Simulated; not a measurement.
{"formula": "Nb3Mo2Au", "space_group": "P4/mmm", "property": "Bader charges", "method": {"name": "r²SCAN, with Bader's analysis of the density", "program": "our DFT code", "known_error": "In our tests on over 100 crystals, our DFT code's and VASP's mean charges of an element differed by 0.01 e in the median, and by about 0.3 e at most, in perchlorates, where our DFT code's match a calculation with all the electrons."}, "notes": ["Sites are numbered by element in the order of the structure's list, and are given only where an element's atoms differ by 0.05 e or more.", "A Bader charge is not an oxidation state: in a salt it's usually smaller, and in an alloy it also counts how the atoms share the space.", "Our own script averages the atoms' charges, and gives any maximum of the density on a bond between two like atoms of a non-metal or metalloid to those atoms.", "Electrons between the atoms, as in an electride, count as an atom's unless the density has a maximum there.", "The values leave out spin–orbit coupling."], "structure": {"cell": {"a": 3.275, "c": 9.58}, "sites": [["Nb", "1a", 0, 0, 0], ["Nb", "2g", 0, 0, 0.3207], ["Mo", "2h", 0.5, 0.5, 0.1691], ["Au", "1d", 0.5, 0.5, 0.5]], "relaxed_in": "r²SCAN", "starting_structure": "a calculated one from the Alexandria database"}, "values": {"mean_charges_e": {"Nb": 0.78, "Mo": -0.54, "Au": -1.26}, "charges_of_unlike_sites_e": {"Nb1": 0.64, "Nb2": 0.85}, "mean_basin_volumes_Å3": {"Nb": 14.9, "Mo": 18.1, "Au": 21.6}}, "ground_state": {"method": "r²SCAN", "program": "our DFT code", "energy_above_hull_meV_per_atom": 66, "magnetic_order": "none"}, "run_times": {"this_property": ["Our DFT code, r²SCAN single point with Bader charges (6 atoms, 864 k-points): 25 s on 4 vCPUs (AMD EPYC)."]}}